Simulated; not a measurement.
{"property": "XPS core-level shifts at a defect", "host": "crystalline InGaZnO₄, with Ga and Zn ordered in rows", "formula": "InGaZnO4", "space_group": "P2/m", "defect": "Au on a site of Ga", "symbol": "Au_Ga(0)", "charge": 0, "series": ["Core-level shifts of the host's atoms around a guest on a site of Ga in crystalline InGaZnO₄, with Ga and Zn ordered in rows"], "method": "Every value is calculated by DFT, and not measured, in the plane-wave PAW program VASP 6.6.1. The cell has 168 sites, on a lattice from r²SCAN in our DFT code, with one mean-value k-point, a cutoff of 410 eV, a finer grid for the density than usual and the PAW files Au, Ga_d_GW, In_d, O and Zn. The start is the lowest state of this charge in an earlier search of many sites, shapes and spins, in r²SCAN and HSE06. Its relaxation is in the meta-GGA r²SCAN, as a closed shell. That state's bonds, charges and core levels are used to choose at most three atoms, within 5.5 Å of the defect. On that structure, r²SCAN, the screened hybrid HSE06 and the GGA PBEsol give each one's binding energy as the difference of two total energies (ΔSCF), without and with a whole core hole. Its electron leaves the cell, the valence electrons relax, and the atoms and the other core electrons are held. The hole has no spin, and there is no spin–orbit coupling. Such an energy holds a constant of the PAW file, so only its shift is given, from a reference in the same supercell. Our own code aligns each cell with the perfect one by its far atoms' core levels, and takes out the potential of a charged defect's images, as Kumagai and Oba's point charges (Phys. Rev. B 89, 195205) in the crystal's calculated static permittivity. Bader charges are from critic2, with the smooth valence density summed in the whole density's basins, so they can differ from all-electron ones. The warm-ups start from neutral atoms' density, which in a charged cell draws a harmless warning from VASP's mixer (BRMIX).", "definitions": "A positive shift is to a higher binding energy. It's that between two peaks of one sample, with one Fermi level, in the limit of few defects. A defect that moves the Fermi level also moves all the peaks together, which isn't counted. A charged defect's own potential is counted, with no screening by free carriers or by a nearby defect of the other sign. The initial-state part is from the Kohn–Sham core level in the ground state, and the screening part is the rest, which is negative where the electrons screen the hole better than at the reference. The final state is the one that an SCF with a closed shell reached, and there are no satellites, widths or intensities. Few atoms lie beside a dilute defect, so a shift doesn't show that its peak could be seen. A small v is a vacancy.", "lab_check": "This method missed its lab check, whose mark was a mean miss of 25%. On 36 shifts of a host's atom with one or two known bonds changed, r²SCAN's mean miss was 0.63 eV, or 56% of the measured shifts' mean size (59% in HSE06 and 52% in PBEsol). Of the 34 that were measured at 0.3 eV or more, it gave 33 the right sign and 1 almost no shift, but it gave the smaller shift of Si–H in silicon the wrong sign. All are lines of O, C, Si, Ge or As, so no metal's line was checked, and none was measured at a lone defect in a bulk crystal. They are of the same bond at a surface, at an interface or in a film, where its strain, screening and charge differ. Our shift was too large in 13 of the 14 where our defect was charged (mostly O–H), and too small in 15 of the 22 where it was neutral. On 6 shifts between two forms of a guest, mostly in heavily doped or implanted samples, r²SCAN's mean miss was 2.55 eV (89%), with every sign right. Most of that miss is from two shifts in SiO₂ between forms of opposite charge, which it made about 2.5 times too large.", "known_error": "In our tests in r²SCAN, a cell about twice as large moved 35 shifts at 16 charged defects by a mean 0.02 eV (1.5% of their mean size) and at most 0.08, and 12 shifts at 6 neutral ones by a mean 0.04 eV (6%) and at most 0.15, at a deep defect in silicon. A cutoff of 600 eV with harder PAW files for the light elements moved 20 shifts by a mean 0.01 eV (0.7%). Like atoms' core levels in the perfect cells differ by up to 0.04 eV, and mostly by under 0.01, so a shift of under 0.1 eV means little. Searching 47 defects again, with three times the random moves, found a state that was over 0.1 eV lower at 5 of their 154 stable charges (3%), all in oxides.", "notes": ["Au's own line isn't given, as this defect is the reference for Au's other forms in this crystal."], "lines": [{"line": "O 1s", "atom": "O5", "which": "the O whose bonds the defect changes most, or one of several such, which is on or near a site of its own, 2.0 Å from the nearest part of the defect", "neighbours_in_r²SCAN": "1 Ga at 2.03 Å, 2 Zn at 2.03 to 2.04 Å and 1 Au at 2.04 Å", "Bader_charge_in_r²SCAN_e": -1.12, "against": "the line of O on the same kind of site in the perfect crystal", "note": "With the hole the far atoms feel only part of the charge that they do of a hole in the perfect crystal (73% in PBEsol). So some charge may have fallen towards that hole, or another final state may lie close by, and this shift is less sure.", "shift_eV": {"r²SCAN": 0.55, "HSE06": 0.61, "PBEsol": 0.54}, "shift_from_the_mean_line_of_all_its_sites_eV": {"r²SCAN": 0.62, "HSE06": 0.67, "PBEsol": 0.64}, "agreement_between_methods": "The three methods agree on the sign. They span 0.07 eV, or 12% of their mean size.", "parts_in_r²SCAN_eV": {"initial_state": 1.08, "screening": -0.53}, "alignment_and_images_included_in_r²SCAN_eV": 0.04, "reference_sites_in_r²SCAN": [{"is_this_atom's": true, "share": 0.25, "neighbours": "2 Ga at 1.88 to 2.15 Å and 2 Zn at 1.97 to 1.98 Å", "Bader_charge_e": -1.3, "shift_from_the_mean_eV": 0.07}, {"share": 0.25, "neighbours": "2 Ga at 1.89 to 1.90 Å and 2 Zn at 1.99 to 2.34 Å", "Bader_charge_e": -1.3, "shift_from_the_mean_eV": 0.27}, {"share": 0.25, "neighbours": "1 Zn at 1.98 Å and 3 In at 2.15 to 2.17 Å", "Bader_charge_e": -1.28, "shift_from_the_mean_eV": -0.24}, {"share": 0.25, "neighbours": "1 Ga at 1.94 Å and 3 In at 2.21 to 2.23 Å", "Bader_charge_e": -1.3, "shift_from_the_mean_eV": -0.1}]}, {"line": "O 1s", "atom": "O6", "which": "of the O at and around the defect, the one with the largest negative initial-state shift, which is on or near a site of its own, 2.5 Å from the nearest part of the defect", "neighbours_in_r²SCAN": "2 Zn at 1.91 Å and 1 Ga at 1.92 Å", "Bader_charge_in_r²SCAN_e": -1.25, "against": "the line of O on the same kind of site in the perfect crystal", "shift_eV": {"r²SCAN": -0.9, "HSE06": -0.92, "PBEsol": -0.84}, "shift_from_the_mean_line_of_all_its_sites_eV": {"r²SCAN": -0.83, "HSE06": -0.85, "PBEsol": -0.74}, "agreement_between_methods": "The three methods agree on the sign. They span 0.08 eV, or 9% of their mean size.", "parts_in_r²SCAN_eV": {"initial_state": -0.72, "screening": -0.18}, "alignment_and_images_included_in_r²SCAN_eV": 0.04, "reference_sites_in_r²SCAN": [{"is_this_atom's": true, "share": 0.25, "neighbours": "2 Ga at 1.88 to 2.15 Å and 2 Zn at 1.97 to 1.98 Å", "Bader_charge_e": -1.3, "shift_from_the_mean_eV": 0.07}, {"share": 0.25, "neighbours": "2 Ga at 1.89 to 1.90 Å and 2 Zn at 1.99 to 2.34 Å", "Bader_charge_e": -1.3, "shift_from_the_mean_eV": 0.27}, {"share": 0.25, "neighbours": "1 Zn at 1.98 Å and 3 In at 2.15 to 2.17 Å", "Bader_charge_e": -1.28, "shift_from_the_mean_eV": -0.24}, {"share": 0.25, "neighbours": "1 Ga at 1.94 Å and 3 In at 2.21 to 2.23 Å", "Bader_charge_e": -1.3, "shift_from_the_mean_eV": -0.1}]}, {"line": "Zn 2p", "atom": "Zn17", "which": "of the Zn at and around the defect, the one with the largest initial-state shift, which is on or near a site of its own, 3.7 Å from the nearest part of the defect", "neighbours_in_r²SCAN": "5 O at 1.91 to 2.42 Å", "Bader_charge_in_r²SCAN_e": 1.32, "against": "the line of Zn in the perfect crystal", "shift_eV": {"r²SCAN": -0.28, "HSE06": -0.28, "PBEsol": -0.26}, "agreement_between_methods": "The three methods agree on the sign. They span 0.02 eV, or 7% of their mean size.", "parts_in_r²SCAN_eV": {"initial_state": -0.22, "screening": -0.06}, "alignment_and_images_included_in_r²SCAN_eV": 0.04, "reference_sites_in_r²SCAN": [{"neighbours": "5 O at 1.97 to 2.34 Å", "Bader_charge_e": 1.33}]}], "structure_in_r²SCAN": {"shape": "One Au lies 0.37 Å from a 5-fold site of Ga, with 5 O at 2.01 to 2.49 Å.", "largest_force_eV_per_Å": 0.03, "nearest_and_most_shifted_atoms": {"columns": "atom, x, y and z (Å from the defect's middle), Bader charge (e), and initial-state shift (eV; Ga 2p, In 3d, O 1s and Zn 2p) from its own site in the perfect crystal, or for one of the defect's own atoms from its reference", "rows": ["Au1 0.000 0.000 0.000 +1.10 –", "O2 0.167 0.100 2.002 -1.12 +0.75", "O3 0.439 -1.968 -0.191 -1.13 +0.39", "O4 -1.477 1.374 -0.181 -1.13 +0.37", "O5 0.222 0.127 -2.024 -1.12 +1.08", "O6 2.123 1.238 -0.383 -1.25 -0.72", "Zn7 -3.048 0.181 0.120 +1.34 +0.05", "Zn8 -1.375 -2.738 0.124 +1.33 +0.05", "Zn9 -1.440 1.203 -2.479 +1.33 +0.12", "Zn10 0.316 -1.856 -2.480 +1.33 +0.12", "Ga11 1.960 1.138 -2.294 +1.93 -0.04", "Ga12 2.081 -2.753 0.102 +1.92 -0.08", "Ga13 -1.341 3.191 0.098 +1.93 -0.08", "O14 -3.053 -1.765 -0.260 -1.30 +0.05", "In15 -1.394 1.138 3.150 +1.94 +0.05", "In16 0.283 -1.769 3.155 +1.94 +0.04", "Zn17 1.974 3.068 0.140 +1.32 -0.22", "O18 3.578 0.097 -2.282 -1.31 -0.30", "O19 1.874 3.062 -2.281 -1.31 -0.29"]}, "primitive_cell_Å": ["6.6346 0.0248 0.0275", "-1.6479 2.8543 0.0000", "1.6985 0.9806 8.6074"], "supercell_matrix": [[-2, -3, 1], [0, 3, -1], [-1, -3, -1]], "nearest_image_Å": 13.2}, "run_times": ["r²SCAN relaxation in VASP, with core levels and a triplet's single point (168 atoms): 1,779 s on 16 vCPUs (AMD EPYC).", "r²SCAN relaxation of the perfect cell in VASP, with core levels (168 atoms): 1,183 s on 16 vCPUs (AMD EPYC).", "r²SCAN single point in VASP, and its Bader charges in critic2, 2 runs (168 atoms): 572 to 760 s each on 16 vCPUs (AMD EPYC, Intel Xeon).", "r²SCAN single points without a core hole and with each, in VASP, from a semilocal warm-up, 3 runs (168 atoms): 1,094 to 2,516 s each on 16 vCPUs (AMD EPYC).", "HSE06 single point without a core hole, in VASP, from a semilocal warm-up, 2 runs (168 atoms): 3,737 to 3,777 s each on 16 vCPUs (AMD EPYC).", "HSE06 single point with a core hole, in VASP, from a semilocal warm-up, 8 runs (168 atoms): 2,117 to 4,068 s each on 16 vCPUs (AMD EPYC, Intel Xeon).", "PBEsol single points without a core hole and with each, in VASP, from a semilocal warm-up, 3 runs (168 atoms): 739 to 3,202 s each on 16 vCPUs (AMD EPYC).", "PBEsol single point without a core hole, in VASP, from a semilocal warm-up (168 atoms): 293 s on 16 vCPUs (AMD EPYC)."]}